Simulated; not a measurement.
{"formula": "Ag2SbBr6", "space_group": "Pnnm", "property": "optical response and colour of a metal", "method": {"name": "r²SCAN+rVV10", "program": "dft", "known_error": "In our tests on 21 metals, its reflectance near 633 nm missed the measured one by 4 percentage points in the median, but by 19 to 28 in copper, TiN and AuAl₂, and in an earlier test by 38 in VN."}, "notes": ["The spectrum is that of independent particles, without local fields or spin–orbit coupling. The free electrons' damping isn't calculated, but taken as 0.1 eV. The transitions between bands are smeared by 0.1 eV, and their lifetimes, which would smooth peaks and dips, are left out.", "A reflectance is a flat surface's at normal incidence, and the colour is that of its mirror reflection in daylight. They and ε are means over polarisations. The film is free-standing and has that mean ε, and the sunlight is AM1.5G. The sphere is far smaller than the wavelength, and a value for a range is a mean over photon energy.", "r²SCAN+rVV10 puts the filled d bands of Ag too high, so any transitions from them begin too low, in a true metal by some tenths of an eV.", "The lowest plasmon is taken as the first energy at which ε₁ rises through zero with an ε₂ under 2, or under 5 if that zero is sharp. The strongest peak of energy loss can lie far higher. Over 8 eV ε₁ often grazes zero, so the plasmon can be many eV wide, and another zero could have counted. Its energy hasn't been tested against measurement."], "caution": "The crystal's structure or ground state is in some doubt; see the notes after the results.", "values": {"unscreened_plasma_energy_of_free_electrons_eV": 1.09, "least_unscreened_plasma_energy_over_polarisations_eV": 0.89, "polarisation_of_plasmon_and_onset": "along b", "lowest_plasmon_eV": 16.46, "interband_onset_eV": null, "reflectance_percent": {"450 nm": 18, "550 nm": 17, "633 nm": 15, "650 nm": 14}, "permittivity_at_633_nm": {"ε1": 5.0, "ε2": 1.1}, "interband_ε2": {"0.5 eV": 13, "0.75 eV": 3.7, "1 eV": 5.1, "1.25 eV": 2.5, "1.5 eV": 1.5, "2 eV": 1.2, "3 eV": 1.2, "5 eV": 4.7}, "colour_CIELAB": {"L*": 47, "a*": 1, "b*": -4, "C*": 4}, "sunlight_absorbed_by_an_opaque_piece_percent": 81, "daylight_through_a_10_nm_film_percent": 82, "width_of_hyperbolic_range_eV": 0.02, "absorption_of_a_small_sphere_in_water_um2_per_um3": {"400 to 700 nm": 3.5, "700 to 1350 nm": 7.2}, "mean_interband_ε2_from_800_to_2500_nm": 4.5}, "structure": {"cell": {"a": 6.342, "b": 6.82, "c": 11.945}, "sites": [["Ag", "4e", 0, 0, 0.1671], ["Sb", "2c", 0, 0.5, 0], ["Br", "4g", 0.2562, 0.1745, 0], ["Br", "8h", 0.247, 0.6657, 0.1649]], "relaxed_in": "r²SCAN+rVV10", "starting_structure": "a calculated one from the Alexandria database"}, "ground_state": {"method": "r²SCAN+rVV10", "program": "dft", "energy_above_hull_meV_per_atom": 22, "magnetic_order": "none"}, "notes_on_the_results": {"notes": ["The free electrons' plasma energy is 1.09 eV (1.2 along a, 1.2 along b and 0.9 along c). The plasmon is given for light polarised along b, where the crystal conducts best. That polarisation's ε₁ first rises through zero at 0.28 eV, but with an ε₂ of 19 that is too damped to count as a plasmon. The lowest zero that is sharp, or has little loss, is the plasmon at 16.46 eV.", "Up to 8 eV, the mean ε₂ of the transitions between bands has local peaks of 1.7 at 2.3 eV, 5.9 at 3.6 eV, 5.9 at 5.4 eV and 4.9 at 7.4 eV. For light polarised along b, the ε₂ of the transitions between bands is already over 1 at 0.3 eV, the lowest energy that is looked at, so no onset is given. But it falls under 1 higher up. Counting only energies below 5 eV, it stays there longest from 1.30 eV, and that stretch ends at 1.52 eV. A clear window, in which it stays under 1 just above the plasmon, is looked for only where the plasmon lies under 5 eV.", "At 633 nm, by axis, ε is 3.4 + 0.62i along a, 6.3 + 1.9i along b and 5.3 + 0.90i along c. Depending on the polarisation, it reflects 9% along a, 20% along b and 16% along c, a contrast of 10 points by the unrounded values.", "Between 0.5 and 5 eV, a small sphere of it in water absorbs with its most prominent peak at 4.08 eV, where its cross-section for each volume is 30 μm² per μm³ and ε is 0.38 + 4.8i for the polarisation that absorbs most. The sphere's plasmon needs ε₁ near −3.5 and a small ε₂.", "From 0.3 eV, the lowest energy that is looked at, to 0.88 eV, ε₁ is negative for one polarisation and positive for another, and that is the widest of several such stretches. But to count as hyperbolic it has to be larger in size than ε₂ in both, and no such range is 0.05 eV wide. Within that stretch it comes nearest at 0.72 eV, where ε is 0.87 + 4.8i along a, −4.6 + 4.4i along b and 4.4 + 3.5i along c.", "The remaining notes are on the crystal's structure and ground state.", "In our runs, under 1% of the halogen-rich crystals that began from a measured structure were metals without moments. So the real crystal may distort, split its valences or take moments, and have a gap, though HSE06 seldom opened one in such a metal's own structure."]}, "run_times": {"this_property": ["r²SCAN+rVV10 single point with independent-particle optics (18 atoms, 120 k-points, 60-point k-mesh for the optics, 236 bands, k·p interpolation between the k-points): 80 s on 16 vCPUs (Intel Xeon)."]}}